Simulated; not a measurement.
{"formula": "CuAuTe", "space_group": "C2/m", "property": "band gap", "method": {"name": "HSE06, without phonons or spin–orbit coupling, but for the values that name the coupling", "program": "dft", "known_error": "In our tests HSE06 closed several narrow gaps, of up to 0.3 eV, and an optical one of 0.75 eV. A zero can also be false where the real crystal has a lower symmetry."}, "notes": ["The calculation keeps the crystal's symmetry, so it could miss a gap that needs orbitals or charges to order, or atoms to pair."], "caution": "The crystal's structure or ground state is in some doubt; see the notes after the results.", "structure": {"cell": {"a": 8.963, "b": 3.721, "c": 8.022, "beta": 106.08}, "sites": [["Cu", "4i", 0.1322, 0, 0.115], ["Au", "4i", 0.4343, 0, 0.1418], ["Te", "4i", 0.1974, 0, 0.6839]], "relaxed_in": "r²SCAN+rVV10", "starting_structure": "a calculated one from the Alexandria database"}, "values": {"band_gap_eV": 0.0, "band_gap_with_spin_orbit_eV": 0.0}, "ground_state": {"method": "r²SCAN+rVV10", "program": "dft", "energy_above_hull_meV_per_atom": 95, "band_gap_eV": 0.0, "band_gap_with_spin_orbit_eV": 0.0, "magnetic_order": "none"}, "notes_on_the_results": {"notes": ["When HSE06 is made self-consistent with spin–orbit coupling, there is still no gap.", "The remaining notes are on the crystal's structure and ground state.", "Started from a learned potential's guess instead, DFT relaxes the crystal into another form, with space group C2/m and 20.78 Å³ per atom, which is 7 meV per atom lower, and which the energy above the hull doesn't count."]}, "run_times": {"this_property": ["HSE06 single point with band energies (6 atoms, 144 k-points, bands at 5 k-points): 65 s on 16 vCPUs (Intel Xeon).", "HSE06 single point (6 atoms, 144 k-points): 14 s on 16 vCPUs (AMD EPYC).", "r²SCAN+SOC single point with band energies (6 atoms, 240 k-points, with a search for the band edges over many further k-points): 18 s on 16 vCPUs (AMD EPYC).", "HSE06+SOC single point with band energies (6 atoms, 144 k-points, bands at 4 k-points): 4.8 min on 16 vCPUs (Intel Xeon).", "r²SCAN single point, 2 runs (6 atoms): 6 s (72 k-points) and 32 s (675 k-points) on 4 vCPUs (Intel Xeon).", "r²SCAN single point with band energies (6 atoms, 384 k-points, bands at 467 k-points): 8 s on 16 vCPUs (AMD EPYC).", "Together these used 1.8 vCPU-hours."]}}